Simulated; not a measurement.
{"formula": "Ca2Mg3Au4", "space_group": "P2_1/c", "property": "electric field gradients and quadrupole couplings", "method": {"name": "r²SCAN", "program": "dft", "known_error": "These runs use's own PAW data, which differ from the ground state's."}, "notes": ["The gradients are for atoms at rest. Vzz is the tensor's principal value of largest size. A coupling is the size of eQVzz/h, for the isotope's tabulated quadrupole moment Q (Stone, IAEA, INDC(NDS)-0833, 2021). A site's number counts its element's sites in the structure's order.", "Spin–orbit coupling is left out, which can move the gradients at and beside Au. In our tests it moved some heavy elements' by next to nothing, and Bi's in Bi₂Se₃ by over half."], "caution": "Some of these results are doubtful; see the notes after them.", "values": {"sites": {"Ca": {"Vzz_1e21_V_per_m2": 0.7, "asymmetry": 0.9, "isotope": "43Ca", "quadrupole_coupling_size_MHz": 0.687, "highest_NQR_line_MHz": 0.134}, "Mg1": {"Vzz_1e21_V_per_m2": 0.29, "asymmetry": 0.4, "isotope": "25Mg", "quadrupole_coupling_size_MHz": 1.38, "highest_NQR_line_MHz": 0.401}, "Mg2": {"Vzz_1e21_V_per_m2": 0.68, "asymmetry": 0.28, "isotope": "25Mg", "quadrupole_coupling_size_MHz": 3.29, "highest_NQR_line_MHz": 0.973}, "Au1": {"Vzz_1e21_V_per_m2": 13.6, "asymmetry": 0.83, "Vzz_axis": "at 63° to its shortest bond (to Mg)", "isotope": "197Au", "quadrupole_coupling_size_MHz": 180, "highest_NQR_line_MHz": 100}, "Au2": {"Vzz_1e21_V_per_m2": -15.5, "asymmetry": 0.84, "Vzz_axis": "at 28° to its shortest bond (to Mg)", "isotope": "197Au", "quadrupole_coupling_size_MHz": 205, "highest_NQR_line_MHz": 114}}}, "structure": {"cell": {"a": 7.438, "b": 7.438, "c": 7.446, "beta": 110.24}, "sites": [["Ca", "4e", 0.3114, 0.1723, 0.4437], ["Mg", "2a", 0, 0, 0], ["Mg", "4e", 0.2485, 0.663, 0.2521], ["Au", "4e", 0.0012, 0.6355, 0.8653], ["Au", "4e", 0.416, 0.5455, 0.6441]], "relaxed_in": "r²SCAN", "starting_structure": "a calculated one from the Alexandria database"}, "ground_state": {"method": "r²SCAN", "program": "dft", "energy_above_hull_meV_per_atom": 0, "magnetic_order": "none"}, "notes_on_the_results": {"notes": ["By Löwdin's projections in the DFT code, Au1's d orbitals hold 9.80 electrons, and dxy + dx²−y² − (dxz + dyz)/2 − dz² is +0.01, with z along the axis of Vzz; Au2's d orbitals hold 9.78 electrons, and dxy + dx²−y² − (dxz + dyz)/2 − dz² is 0.00, with z along the axis of Vzz. These counts move charge from anions to cations, so they compare only between sites with like neighbours, and to about 0.03 electron. A positive imbalance makes Vzz more positive, but uneven p orbitals, which aren't counted, often outweigh it.", "The gradient at Au1 and Au2 is less sure than the known error says. Those of linear gold(I) were 11 to 38% too small, and those of square-planar gold(III) up to 1.9 mm/s off, most of all where the measured one is near zero.", "At Ca, Mg1 and Mg2, a coarser mesh of k-points may change the gradient by up to a quarter, or by 0.04 × 10²¹ V/m² where it is small.", "Where the asymmetry is near 1, Vzz's sign and axis say little."]}, "run_times": {"this_property": ["r²SCAN single point with electric field gradients (18 atoms, 504 k-points): 50 s on 16 vCPUs (Intel Xeon).", "r²SCAN single point with electric field gradients on a coarser k-mesh as a check (18 atoms, 240 k-points): 67 s on 4 vCPUs (Intel Xeon).", "r²SCAN single point (18 atoms, 240 k-points): 36 s on 16 vCPUs (AMD EPYC).", "Together these used 27 vCPU-minutes."]}}